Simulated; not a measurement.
{"formula": "Na3Bi(BO3)(PO4)", "space_group": "P2_1/m", "property": "relaxed structure and formation energy", "method": {"name": "r²SCAN", "program": "dft", "known_error": "On oxides and halides in our tests, it missed measured formation enthalpies by 0.07 eV per atom and volumes by 1% on average. Its competing phases and elements may have used any of our builds. Put on one zero, their energies agreed within 0.13 meV per atom in nine of ten, but about one magnetic run in fifty ended in another state."}, "notes": ["The values with spin–orbit coupling rest on a further run, with no atom moved. All the others leave it out. In our tests on four compounds of Pb, formation energies lay 0.12 eV per atom below measured enthalpies on average without the coupling, and 0.03 below with it.", "The hull is built from a list of measured and predicted phases of these elements, in the same method. Most of those were relaxed by a learned potential and then loosely by DFT, which in a few left the potential's cell as it was.", "Without spin–orbit coupling, which lowers free atoms of Tl, Pb, Bi and Po, the cohesive energy is too high.", "A label such as Na1 counts that element's sites, in the structure's order.", "Our list of phases has no other structure of this formula, so none was compared.", "The relaxed crystal is itself among the listed phases, one from the Materials Project.", "With spin–orbit coupling a gap in r²SCAN is usually too narrow, so it needn't be nearer the real one than the gap without."], "structure": {"cell": {"a": 5.298, "b": 6.982, "c": 9.335, "beta": 91.81}, "sites": [["Na", "2e", 0.2319, 0.25, 0.4397], ["Na", "4f", 0.2489, 0.5084, 0.7356], ["Bi", "2e", 0.7728, 0.25, 0.8592], ["B", "2e", 0.7438, 0.25, 0.5721], ["P", "2e", 0.2792, 0.25, 0.103], ["O", "2e", 0.208, 0.25, 0.9398], ["O", "2e", 0.5261, 0.25, 0.6539], ["O", "2e", 0.5657, 0.25, 0.1211], ["O", "2e", 0.7423, 0.25, 0.4294], ["O", "2e", 0.97, 0.25, 0.6562], ["O", "4f", 0.1637, 0.0753, 0.1798]], "relaxed_in": "r²SCAN", "before_relaxation": {"source": "a calculated one from the Materials Project", "space_group": "P2_1/m", "cell": {"a": 5.41, "b": 7.151, "c": 9.315, "beta": 91.07}, "sites": [["Na", "2e", 0.2429, 0.25, 0.4292], ["Na", "4f", 0.2491, 0.5075, 0.7417], ["Bi", "2e", 0.7706, 0.25, 0.8479], ["B", "2e", 0.7338, 0.25, 0.5578], ["P", "2e", 0.2964, 0.25, 0.0965], ["O", "2e", 0.2118, 0.25, 0.9341], ["O", "2e", 0.5234, 0.25, 0.647], ["O", "2e", 0.5822, 0.25, 0.1018], ["O", "2e", 0.7167, 0.25, 0.4141], ["O", "2e", 0.9635, 0.25, 0.6354], ["O", "4f", 0.1929, 0.0779, 0.1801]]}}, "values": {"formation_energy_eV_per_atom": -2.198, "energy_above_hull_meV_per_atom": 28, "cohesive_energy_eV_per_atom": 4.89, "band_gap_eV": 4.34, "gap_is_direct": false, "least_direct_gap_eV": 4.46, "density_g_per_cm3": 4.15, "volume_Å3_per_atom": 13.28, "magnetic_order": "none", "formation_energy_with_spin_orbit_eV_per_atom": -2.161, "band_gap_with_spin_orbit_eV": 3.7, "least_direct_gap_with_spin_orbit_eV": 3.75, "dimensions_of_bonding": 3, "is_polar": false, "nearest_neighbours_Å": {"B–O": 1.33, "P–O": 1.52, "Bi–O": 2.19, "Na–O": 2.29}, "neighbours": {"Na1": "6 O at 2.49 to 2.73 Å", "Na2": "6 O at 2.29 to 2.64 Å", "Bi": "6 O (5 at 2.19 to 2.40 and 1 at 2.71 Å) [1 more O at 3.11 Å]", "B": "3 O (1 at 1.33, 1 at 1.40 and 1 at 1.41 Å)", "P": "4 O (1 at 1.52, 2 at 1.55 and 1 at 1.56 Å)", "O1": "1 P at 1.56 Å, 1 Bi at 2.40 Å and 2 Na at 2.64 Å", "O2 and O5": "1 B at 1.40 to 1.41 Å, 1 Bi at 2.19 to 2.29 Å and 3 Na at 2.43 to 2.50 Å", "O3": "1 P at 1.52 Å, 2 Na at 2.35 Å and 1 Bi at 2.71 Å", "O4": "1 B at 1.33 Å and 4 Na (2 at 2.29, 1 at 2.59 and 1 at 2.71 Å)", "O6": "1 P at 1.55 Å, 1 Bi at 2.33 Å and 2 Na at 2.39 and 2.73 Å"}, "shortest_distances_of_other_pairs_Å": {"Bi–B": 2.68, "Na–B": 2.9, "Na–Na": 3.3, "Na–Bi": 3.34}, "lowest_mixture_of_other_formulas": [{"formula": "Na3PO4", "space_group": "P-42_1c", "share_of_atoms": 0.503, "formation_energy_eV_per_atom": -2.371, "structure_is_from": "the Materials Project"}, {"formula": "Bi4O3(BO3)2", "space_group": "P2_1/c", "share_of_atoms": 0.262, "formation_energy_eV_per_atom": -1.764, "structure_is_from": "the Materials Project"}, {"formula": "Na2B4O7", "space_group": "P-1", "share_of_atoms": 0.136, "formation_energy_eV_per_atom": -2.533, "structure_is_from": "the Materials Project"}, {"formula": "Na3Bi(PO4)2", "space_group": "P2_1/c", "share_of_atoms": 0.098, "formation_energy_eV_per_atom": -2.289, "structure_is_from": "the Materials Project"}], "energy_above_that_mixture_meV_per_atom": 28}, "notes_on_the_results": {"notes": ["DFT reaches this structure both by itself and after a learned potential has taken the relaxation's first steps. No distortion of lower symmetry was looked for, except any that an order of spins or orbitals brings, so the crystal may be unstable against one.", "Through its 6 O, Na1 shares edges with 4 Na, 2 B and 1 P, and corners with 4 Na (Na–O–Na 94 to 176°) and 4 Bi. Through its 6 O, Na2 shares faces with 1 Na and 1 Bi, edges with 3 Na, and corners with 1 Na (Na–O–Na 94°), 2 Bi, 3 B and 3 P. Through its 6 O, Bi shares faces with 2 Na, an edge with 1 B, and corners with 8 Na and 4 P. Through its 3 O, B shares edges with 2 Na and 1 Bi, and corners with 6 Na. Through its 4 O, P shares an edge with 1 Na, and corners with 6 Na and 4 Bi.", "The formation energy is relative to bcc Na, rhombohedral Bi, α-rhombohedral B, black P (measured enthalpies usually start from red P or else from white P, which lies higher) and O₂ molecules.", "No moments survive from a start with parallel spins.", "The band gap is indirect, from a point near k = (0.02, 0.45, −0.03) to the zone-boundary point k = (0.5, 0, 0). The least direct gap lies at the zone-boundary point k = (0.5, 0.5, −0.5). Here k is in the reciprocal axes of the conventional cell.", "Without spin–orbit coupling, a wide gap in r²SCAN of an oxide of Bi is typically within about 10% of the measured edge of absorption."]}, "run_times": {"relaxation_and_ground_state": ["The learned potential PET-MAD, first guess at the structure, which DFT may not use (26 atoms): 16 s on 4 vCPUs (AMD EPYC).", "r²SCAN single point, 3 runs (26 atoms): from 10 s to 13 s (both of those: 36 k-points, spin-polarised) on 16 vCPUs (Intel Xeon), summing to 35 s.", "r²SCAN single point (26 atoms, 24 k-points): 18 s on 4 vCPUs (Intel Xeon).", "r²SCAN relaxation, 2 runs (26 atoms): 13 s (24 k-points, 9 steps) and 15 s (36 k-points, 6 steps) on 16 vCPUs (Intel Xeon).", "r²SCAN single point with band energies, 3 runs (26 atoms, 36 k-points): from 9 s (bands at 26 k-points) to 19 s (bands at 77 k-points) on 16 vCPUs (Intel Xeon), summing to 42 s.", "r²SCAN+SOC single point with band energies, 2 runs (26 atoms, 24 k-points): 12 s (with a search for the band edges over many further k-points) and 18 s (bands at 15 k-points) on 16 vCPUs.", "Together these used 38 vCPU-minutes."]}}